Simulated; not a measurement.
{"formula": "C18H32N8O2", "space_group": "P-1", "property": "effective masses", "method": {"name": "r²SCAN+rVV10 without spin–orbit coupling or phonons, as the bare bands' conductivity masses, averaged over each edge's carriers at 300 K", "program": "The DFT code and BoltzTraP2 26.3.1"}, "notes": ["A carrier's mass is the harmonic mean over directions.", "The distance to the next band is the least at one k-point, among the states within 0.1 eV of the edge.", "A density-of-states mass gives the effective density of states at 300 K, and can lie under the conductivity mass where a band isn't parabolic.", "Values are capped at 50 mₑ. A heavier mass is only rough, and the interpolation's noise can make it far too light.", "Coordinates of k are in the reciprocal axes of the conventional cell.", "The remaining notes are on the crystal's structure and ground state.", "In a crystal of molecules, the gap in r²SCAN+rVV10 was typically 35 to 45% narrower than by G₀W₀ in our tests."], "caution": "Some of these results are doubtful; see the notes after them.", "structure": {"cell": {"a": 7.487, "b": 8.26, "c": 8.736, "alpha": 101.66, "beta": 102.62, "gamma": 101.91}, "sites": [["C", "2i", 0.0212, 0.1601, 0.2071], ["C", "2i", 0.0947, 0.0165, 0.2595], ["C", "2i", 0.1744, 0.2948, 0.18], ["C", "2i", 0.2251, 0.857, 0.6297], ["C", "2i", 0.2737, 0.7464, 0.4915], ["C", "2i", 0.3426, 0.4989, 0.8824], ["C", "2i", 0.3781, 0.6229, 0.0395], ["C", "2i", 0.3918, 0.9277, 0.7796], ["C", "2i", 0.4512, 0.3848, 0.8452], ["H", "2i", 0.0169, 0.0834, 0.7268], ["H", "2i", 0.0524, 0.2934, 0.4436], ["H", "2i", 0.0952, 0.889, 0.9037], ["H", "2i", 0.0952, 0.6456, 0.6987], ["H", "2i", 0.1178, 0.3976, 0.1448], ["H", "2i", 0.1572, 0.9554, 0.1697], ["H", "2i", 0.1534, 0.6946, 0.3836], ["H", "2i", 0.1793, 0.9627, 0.5907], ["H", "2i", 0.2054, 0.0673, 0.3748], ["H", "2i", 0.2285, 0.2362, 0.0822], ["H", "2i", 0.2932, 0.3494, 0.2896], ["H", "2i", 0.3214, 0.6402, 0.5284], ["H", "2i", 0.3592, 0.0081, 0.8797], ["H", "2i", 0.3893, 0.8218, 0.4577], ["H", "2i", 0.4398, 0.8239, 0.8212], ["H", "2i", 0.5077, 1.008, 0.7505], ["O", "2i", 0.2762, 0.7174, 0.0674], ["N", "2i", 0.0574, 0.7514, 0.6655], ["N", "2i", 0.2019, 0.4745, 0.749], ["N", "2i", 0.2236, 0.3503, 0.6353], ["N", "2i", 0.3723, 0.2934, 0.6899]], "relaxed_in": "r²SCAN+rVV10", "starting_structure": "a measured one from the Crystallography Open Database"}, "values": {"electron_mass_mₑ": 31, "electron_masses_by_direction_mₑ": {"along a": 11, "at 22° from [011]": "over 50", "at 6° from [01−1]": "over 50"}, "electron_density_of_states_mass_mₑ": 16, "effective_density_of_conduction_states_at_300_K_per_cm3": 1.6e+21, "conduction_bottom_at": "zone-boundary point k = (0, 0.5, −0.5)", "distance_to_the_next_conduction_band_eV": 1.5, "hole_mass_mₑ": 38, "hole_masses_by_direction_mₑ": {"at 2° from [111]": 15, "at 7° from [1−10]": "over 50", "at 11° from [11−1]": "over 50"}, "hole_density_of_states_mass_mₑ": 16, "effective_density_of_valence_states_at_300_K_per_cm3": 1.5e+21, "valence_top_at": "zone-boundary point k = (0, 0.5, −0.5)", "distance_to_the_next_valence_band_eV": 0.08}, "ground_state": {"method": "r²SCAN+rVV10", "program": "dft", "energy_above_hull_meV_per_atom": 167, "magnetic_order": "none"}, "notes_on_the_results": {"notes": ["Electrons, whose edge lies at the zone-boundary point k = (0, 0.5, −0.5): 10.8 mₑ along a, 390 at 22° from [011] and 1900 at 6° from [01−1], with a harmonic mean of 31.4. Their density-of-states mass, with all bands and valleys, is 15.8 mₑ. At the edge's own wavevector, the next band lies 1.64 eV higher. Among the states within 0.1 eV of the edge, that vertical distance falls to about 1.50 eV.", "Holes, whose edge lies at the zone-boundary point k = (0, 0.5, −0.5): 15.2 mₑ at 2° from [111], 100 at 7° from [1−10] and 250 at 11° from [11−1], with a harmonic mean of 37.5. Their density-of-states mass, with all bands and valleys, is 15.6 mₑ. At the edge's own wavevector, the next band lies 0.12 eV lower. Among the states within 0.1 eV of the edge, that vertical distance falls to about 0.08 eV.", "HSE06 puts the valence top at zone-boundary point k = (0.5, 0, −0.5), so the holes' masses may differ from these."], "on_the_method": {"known_error": "We have no test on crystals of molecules or on bands as narrow as its electrons' and holes', whose masses depend strongly on the functional, and whose real carriers often hop as small polarons."}}, "run_times": {"this_property": ["r²SCAN+rVV10 single point with band energies, 5 runs (60 atoms, 3×3×3 k-mesh): from 8 s (bands at 1 k-point) to 1.7 min (bands at 320 k-points) on 16 vCPUs (Intel Xeon), summing to 3.5 min.", "BoltzTraP2, band interpolation and Boltzmann transport (60 atoms, 5 bands, 69 irreducible k-points): 3 s on 4 vCPUs (AMD EPYC).", "Together these used 55 vCPU-minutes."]}}